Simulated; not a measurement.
{"formula": "Ba3Nb2O2(PO4)4", "space_group": "P-1", "property": "lattice thermal conductivity", "of": {"temperature_K": 600}, "method": {"name": "the phonons' Boltzmann equation with three-phonon, four-phonon and isotope scattering, and wave-like tunnelling between branches, on forces from r²SCAN", "program": "The DFT code, phono3py 4.13 and FourPhonon 1.3, with our own scripts for the force constants", "known_error": "In our tests near 300 K, some in PBEsol, crystals that were too anharmonic for this method or had imaginary modes came out at 0.3 to 4 times the measured value."}, "notes": ["An element's sites are numbered in the order in which the structure lists them.", "Wavevectors q are in the reciprocal axes of the conventional cell.", "The remaining notes are on the crystal's structure and ground state.", "In a wide-gap oxide of Ti, V, Nb, Ta, Mo or W, the gap in r²SCAN is typically 0 to 15% below the measured edge of absorption, by our tests."], "caution": "Some of these results are doubtful; see the notes after them.", "values": {"conductivity_W_per_m_K": null}, "structure": {"cell": {"a": 4.943, "b": 8.986, "c": 9.564, "alpha": 87.42, "beta": 79.97, "gamma": 78.92}, "sites": [["Ba", "1a", 0, 0, 0], ["Ba", "2i", 0.5056, 0.7706, 0.4067], ["Nb", "2i", 0.2339, 0.6162, 0.7714], ["P", "2i", 0.2034, 0.6306, 0.1396], ["P", "2i", 0.3188, 0.1232, 0.2793], ["O", "2i", 0.034, 0.7525, 0.2406], ["O", "2i", 0.0462, 0.1871, 0.2169], ["O", "2i", 0.0652, 0.4902, 0.1396], ["O", "2i", 0.249, 0.0676, 0.4304], ["O", "2i", 0.232, 0.5691, 0.5956], ["O", "2i", 0.2558, 0.6919, 0.9878], ["O", "2i", 0.4677, 0.2608, 0.2865], ["O", "2i", 0.4881, 0.5718, 0.1913], ["O", "2i", 0.4935, 0.0011, 0.1797]], "relaxed_in": "r²SCAN", "starting_structure": "a measured one from the Crystallography Open Database"}, "ground_state": {"method": "r²SCAN", "program": "dft", "energy_above_hull_meV_per_atom": 0, "magnetic_order": "none"}, "notes_on_the_results": {"notes": ["The conductivity isn't settled, since at 600 K the calculated widths of its phonons are on average 12.1% of their frequencies, and we trust this perturbation theory only up to 8%. Without four-phonon scattering, whose calculated rates are unsure once they are so high, the mean width would be 6.9%. The fitted force constants give no imaginary phonon.", "The solution itself came to 0.81 W/(m K), as a mean over directions. That and the figures below may be far off, and count as no values. In our tests, crystals that were too anharmonic mostly came out at 0.4 to 0.9 times their measured conductivities, but CuI at 4 times. The force constants were fitted to the forces in 142 randomly displaced supercells, with Born charges found by perturbation theory with r²SCAN.", "By direction, the solution came to 0.96 W/(m K) along a, 0.75 along b and 0.74 along c, and its principal values are 0.67, 0.79 and 0.96. The lowest lies 40° from the normal to a and b.", "The heat capacity is 2.39 MJ/(m³ K). In displacements as large as classical thermal motion's, the cubic forces are 19% of the harmonic ones. The strongest bonds set that figure, which says little of a loosely held atom. Over all the modes, most of which carry little heat, the phonons' widths are on average 12.1% of their frequencies, and would be 6.9% without four-phonon scattering. Four-phonon collisions make 31% of the scattering of those that carry the heat.", "Half of the heat is carried by phonons below 61 cm⁻¹, and nine tenths below 851, in a spectrum that reaches 1182 and whose widest gap runs from 663 to 843. Half is carried by free paths of over 0.82 nm, in modes that hold 1.9% of the heat capacity. Half is carried by phonons that are faster than 2.0 km/s, and half by those that live longer than 0.52 ps. These medians follow whichever modes still carry the heat, so more scattering can raise them.", "By frequency, in steps of 100 cm⁻¹ from zero, the shares of the heat are 60, 8, 6, 9, 3, 2, 2, 0, 2 and 4%, with 4% above 1000. By branch, counted from the lowest at each wavevector, the first 6 carry 16, 20, 11, 3, 2 and 2%, and the other 75 together 47%.", "These are the 8 modes with the largest shares of the heat on this mesh of 225 wavevectors, each with its number of equivalent wavevectors, its frequency, speed and lifetime, and their joint share: branch 2 at q = (1/9, 0, 0), ×2, 22 cm⁻¹, 2.6 km/s, 7.5 ps, 3.2%; branch 3 at q = (0, 1/5, 0), ×2, 37 cm⁻¹, 4.6 km/s, 1.9 ps, 2.6%; branch 2 at q = (0, 0, 1/5), ×2, 20 cm⁻¹, 2.7 km/s, 5.5 ps, 2.3%; branch 3 at q = (0, 0, 1/5), ×2, 33 cm⁻¹, 4.4 km/s, 2.0 ps, 2.3%; branch 1 at q = (0, 0, 1/5), ×2, 12 cm⁻¹, 2.0 km/s, 8.4 ps, 2.0%; branch 2 at q = (0, 1/5, −1/5), ×2, 30 cm⁻¹, 2.5 km/s, 5.6 ps, 1.9%; branch 1 at q = (1/9, 0, 0), ×2, 19 cm⁻¹, 2.4 km/s, 5.0 ps, 1.8%; branch 3 at q = (1/9, 1/5, 0), ×2, 37 cm⁻¹, 3.3 km/s, 2.6 ps, 1.7%. The modes nearest Γ also stand for the longer waves that the mesh misses, so their shares, and those of the lowest frequencies, depend on the mesh. The four-phonon rates are sampled at random, so the lifetime and share of a mode that is scattered mostly that way can be far off.", "It would be 20% higher without four-phonon scattering, the same with one isotope of each element, and the same by relaxation times. Tunnelling between modes gives 68% of it, or 0.55 W/(m K), which is left out of the shares of the heat above. Our own correction for the longest sound waves, which phono3py's mesh samples poorly, gives 4% of the conductivity. In grains of 100 nm, whose walls scatter every phonon, it is 0.80 W/(m K), or 99% as much. Of the heat in those grains, tunnelling aside, half is carried below 66 cm⁻¹ and nine tenths below 858, and the lowest three branches carry 44%. With the bulk crystal's tunnelling, the conductivity within such a grain is 0.94 W/(m K) along a, 0.74 along b and 0.73 along c. Tunnelling isn't calculated again for the mean values without four-phonon scattering, with one isotope of each element and in grains, but is held at 0.55 W/(m K).", "By the fitted force constants, the lowest optical mode at Γ is 44 cm⁻¹, with 75% of its kinetic energy on Ba (75% on Ba2) and 13% on O; and the lowest mode of the waves that double the cell, at q = (1/2, 0, 1/2), is 11 cm⁻¹, with 61% of its kinetic energy on Ba (38% on Ba1 and 23% on Ba2) and 30% on O. Under 40 cm⁻¹ the fit can be off by tens of cm⁻¹, and can hide a weak instability.", "At 600 K its phonons are strongly damped. Heat then also shifts their frequencies, which is left out, and can change the value by a third or more.", "In its harmonic spectrum, by frozen waves, a mode at Γ or on the zone's boundary is too soft, beside the calculation's noise, to be sure of its frequency or that it's real."]}, "run_times": {"this_property": ["Drawing of randomly displaced supercells: 6 s on 4 vCPUs (AMD EPYC).", "r²SCAN single point, 146 runs: from 8 s (81 atoms, 4 k-points) to 46 s (135 atoms, 2×2×2 k-mesh) on 16 vCPUs, summing to 45 min.", "r²SCAN DFPT permittivity and Born charges with their ground state (27 atoms, 24 k-points, further k-points of its own for the field's response): 26 s on 16 vCPUs (AMD EPYC).", "phono3py and FourPhonon, phonon Boltzmann transport with three-phonon scattering and randomly sampled four-phonon processes, after a fit of force constants to given forces (27 atoms, 225 three-phonon q-points): 24 min on 16 vCPUs (Intel Xeon).", "Together these used 18 vCPU-hours."]}}